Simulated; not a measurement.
{"formula": "KMnTiS3", "space_group": "P-1", "property": "band gap", "method": {"name": "HSE06, without phonons or spin–orbit coupling", "program": "dft", "known_error": "In our tests on 44 magnetic insulators of 3d metals, HSE06 missed the measured gap, mostly an edge of absorption, by 0.7 eV on average, and was usually too wide."}, "notes": ["The least direct gap is taken within one spin.", "HSE06's band edges were sought on its k-mesh, at points where the ground state's bands lie at or near their edges, and where its own levels pointed to a narrower gap. So a place that symmetry doesn't fix is usually taken from those bands, and is only rough.", "HSE06 can hold up moments and open a false gap in a compound that is really a metal, as many with one d electron or a mixed valence are.", "Coordinates of k are in the reciprocal axes of the conventional cell.", "The remaining notes are on the crystal's structure and ground state.", "r²SCAN can choose the wrong magnetic order, or give one to a crystal that really has none."], "caution": "The crystal's structure or ground state is in some doubt; see the notes after the results.", "values": {"band_gap_eV": 1.67, "gap_type": "between opposite spins", "valence_top_at": "near k = (0.44, 0.44, 0.33)", "conduction_bottom_at": "zone-boundary point k = (0.5, 0, 0)", "least_direct_gap_eV": 1.8, "least_direct_gap_at": "zone-boundary point k = (0.5, 0, 0)"}, "structure": {"cell": {"a": 7.377, "b": 7.398, "c": 10.469, "alpha": 69.49, "beta": 84.59, "gamma": 75.19}, "sites": [["K", "2i", 0.4856, 0.0057, 0.2522], ["K", "2i", 0.4872, 0.5027, 0.2478], ["Mn", "2i", 0.0677, 0.3538, 0.7446], ["Mn", "2i", 0.0723, 0.8529, 0.761], ["Ti", "1a", 0, 0, 0], ["Ti", "1c", 0, 0.5, 0], ["Ti", "2i", 0.002, 0.2456, 0.5107], ["S", "2i", 0.122, 0.3452, 0.2502], ["S", "2i", 0.1306, 0.8459, 0.2489], ["S", "2i", 0.2293, 0.9219, 0.5522], ["S", "2i", 0.2299, 0.2163, 0.9493], ["S", "2i", 0.2342, 0.4241, 0.5435], ["S", "2i", 0.2398, 0.7105, 0.9584]], "relaxed_in": "r²SCAN", "starting_structure": "a calculated one from the Alexandria database"}, "ground_state": {"method": "r²SCAN", "program": "dft", "energy_above_hull_meV_per_atom": 56, "band_gap_eV": 0.29, "magnetic_order": "ferrimagnetic", "kind_of_order_is_decided_in_this_method": false}, "notes_on_the_results": {"notes": ["The valence top is in the spin of the negative moments, and the conduction bottom in the other.", "The remaining notes are on the crystal's structure and ground state.", "The crystal's relaxation began in space group Cmcm with 12 atoms in the primitive cell, and didn't keep that symmetry.", "The magnetic order is undecided, since the runs disagree on how the lowest states rank.", "Against the structure on which the magnetic orders were first compared, the lowest one's relaxation shifts atoms by up to 0.11 Å.", "Calculated moments can open a gap as narrow as this crystal's in one that is really a metal, as r²SCAN's do in TaSe₂, though a real gap may also be wider."]}, "run_times": {"this_property": ["HSE06 single point with band energies (24 atoms, 18 k-points, bands at 10 k-points, spin-polarised): 2.4 min on 32 vCPUs (Intel Xeon)."]}}